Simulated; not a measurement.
{"formula": "Ge3Sb2O9", "space_group": "P6_3/m", "property": "relaxed structure and formation energy", "method": {"name": "r²SCAN+rVV10", "program": "dft", "known_error": "On layered crystals in our tests, it missed measured formation enthalpies by 0.08 eV per atom and volumes by 1.9% on average. Its competing phases and elements may have used any of our builds. Put on one zero, their energies agreed within 0.13 meV per atom in nine of ten, but about one magnetic run in fifty ended in another state."}, "notes": ["A learned potential took the relaxation's first steps, and DFT finished it. No distortion of lower symmetry was looked for, except any that an order of spins or orbitals brings, so the crystal may be unstable against one.", "The values with spin–orbit coupling rest on a further run, with no atom moved. All the others leave it out.", "The hull is built from a list of measured and predicted phases of these elements, in the same method. Most of those were relaxed by a learned potential and then loosely by DFT, which in a few left the potential's cell as it was.", "A label such as O1 counts that element's sites, in the structure's order.", "Our list of phases has no other structure of this formula, so none was compared.", "The gap in r²SCAN+rVV10 is typically 20 to 30% too narrow, by our tests."], "values": {"formation_energy_eV_per_atom": -1.687, "energy_above_hull_meV_per_atom": 54, "cohesive_energy_eV_per_atom": 4.79, "band_gap_eV": 3.61, "gap_is_direct": false, "least_direct_gap_eV": 3.93, "density_g_per_cm3": 4.88, "volume_Å3_per_atom": 14.71, "magnetic_order": "none", "formation_energy_with_spin_orbit_eV_per_atom": -1.681, "band_gap_with_spin_orbit_eV": 3.59, "least_direct_gap_with_spin_orbit_eV": 3.92, "dimensions_of_bonding": 2, "is_polar": false, "nearest_neighbours_Å": {"Ge–O": 1.73, "Sb–O": 2.0}, "neighbours": {"Ge": "4 O (2 at 1.73, 1 at 1.75 and 1 at 1.76 Å) [GeO₄ tetrahedron, angles 103 to 113°]", "Sb": "6 O (3 at 2.00 and 3 at 2.86 Å) [SbO₃ trigonal pyramid; 3 more O at 3.33 Å]", "O1": "2 Ge at 1.75 and 1.76 Å (129° apart)", "O2": "1 Ge at 1.73 Å and 2 Sb at 2.00 and 2.86 Å"}, "shortest_distances_of_other_pairs_Å": {"Ge–Ge": 3.17, "Ge–Sb": 3.47}, "lowest_mixture_of_other_formulas": [{"formula": "GeO2", "space_group": "P4_2/mnm", "share_of_atoms": 0.643, "formation_energy_eV_per_atom": -1.903, "structure_is_from": "the Materials Project"}, {"formula": "Sb2O3", "space_group": "Pccn", "share_of_atoms": 0.357, "formation_energy_eV_per_atom": -1.449, "structure_is_from": "the Materials Project"}], "energy_above_that_mixture_meV_per_atom": 54}, "measured": ["Measured at an unlisted temperature: a = 7.082 Å and c = 9.562 Å (Ke et al., Solid State Sciences 4, 803, 2002; COD 1531640). The relaxed volume is 0.8% smaller. In the measured cell, the relaxed fractional coordinates put every atom within 0.04 Å of its measured place.", "Measured: volume 14.83 Å³/atom (diffraction)."], "structure": {"cell": {"a": 7.061, "c": 9.54}, "sites": [["Ge", "6h", 0.0815, 0.29, 0.25], ["Sb", "4f", "1/3", "2/3", 0.5184], ["O", "6h", 0.2649, 0.1917, 0.25], ["O", "12i", 0.0976, 0.433, 0.0985]], "relaxed_in": "r²SCAN+rVV10", "before_relaxation": {"source": "a measured one from the Crystallography Open Database", "space_group": "P6_3/m", "cell": {"a": 7.082, "c": 9.562}, "sites": [["Ge", "6h", 0.084, 0.2887, 0.25], ["Sb", "4f", "1/3", "2/3", 0.5146], ["O", "6h", 0.2602, 0.1891, 0.25], ["O", "12i", 0.1012, 0.4339, 0.1006]]}}, "notes_on_the_results": {"notes": ["Through its 4 O, Ge shares corners with 2 Ge (Ge–O–Ge 129°) and 4 Sb. Through its 6 O, Sb shares edges with 3 Sb, and corners with 6 Ge.", "The strongest bonds, judged by their lengths, form layers, and the shortest contact between those is O–O at 2.76 Å.", "The formation energy is relative to diamond Ge, rhombohedral Sb and O₂ molecules.", "The Sb₂O₃ in the mixture lies 4 meV per atom below its usual form, which is in space group Fd-3m (COD 9007609).", "The relaxed crystal is itself among the listed phases, one from the Materials Project, and the Materials Project or the COD lists a sample in its space group.", "No moments survive from a start with parallel spins.", "The band gap is indirect, from Γ to K. The least direct gap lies at a point near k = (0.13, 0.27, 0). Here k is in the reciprocal axes of the conventional cell."]}, "run_times": {"relaxation_and_ground_state": ["r²SCAN+rVV10 single point (28 atoms, 48 k-points, spin-polarised): 10 s on 16 vCPUs (AMD EPYC).", "r²SCAN+rVV10 single point (28 atoms, 18 k-points): 12 s on 4 vCPUs (AMD EPYC).", "r²SCAN+rVV10 relaxation, 2 runs (28 atoms): 11 s (108 k-points, 2 steps) and 12 s (48 k-points, 8 steps) on 16 vCPUs (AMD EPYC).", "r²SCAN+rVV10 single point with band energies, 3 runs (28 atoms, 48 k-points): from 8 s (bands at 14 k-points) to 12 s (bands at 22 k-points) on 16 vCPUs (AMD EPYC), summing to 30 s.", "r²SCAN+rVV10+SOC single point with band energies (28 atoms, 18 k-points, bands at 11 k-points): 23 s on 16 vCPUs (AMD EPYC).", "Together these used 24 vCPU-minutes."]}}